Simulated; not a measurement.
{"formula": "SrMnRuAs2", "space_group": "I-4m2", "property": "relaxed structure and formation energy", "method": {"name": "r²SCAN", "program": "dft", "known_error": "On magnetic metals in our tests, it missed measured formation enthalpies by 0.08 eV per atom and volumes by 2% on average. Its competing phases and elements may have used one too. Put on one zero, their energies agreed within 0.13 meV per atom in nine of ten, but about one magnetic run in fifty ended in another state."}, "notes": ["A learned potential took the relaxation's first steps, and DFT finished it. No distortion of lower symmetry was looked for, except any that an order of spins or orbitals brings, so the crystal may be unstable against one.", "The hull is built from a list of measured and predicted phases of these elements, in the same method. Most of those were relaxed by a learned potential and then loosely by DFT, which in a few left the potential's cell as it was.", "In our tests the cohesive energies of 22 transition metals missed by 0.4 eV per atom on average, and a compound carries its elements' errors in proportion.", "The states at the Fermi level are averaged over about 0.1 eV.", "Our list of phases has no other structure of this formula, so none was compared.", "r²SCAN can give a metal moments that are too large, or that the real one lacks, and can choose the wrong order."], "caution": "Some of these results are doubtful; see the notes after them.", "structure": {"cell": {"a": 4.011, "c": 12.456}, "sites": [["Sr", "2a", 0, 0, 0], ["Mn", "2c", 0, 0.5, 0.25], ["Ru", "2d", 0, 0.5, 0.75], ["As", "4e", 0, 0, 0.3653]], "relaxed_in": "r²SCAN", "before_relaxation": {"source": "a calculated one from the Open Quantum Materials Database", "space_group": "I-4m2", "cell": {"a": 3.983, "c": 12.533}, "sites": [["Sr", "2a", 0, 0, 0], ["Mn", "2c", 0, 0.5, 0.25], ["Ru", "2d", 0, 0.5, 0.75], ["As", "4e", 0, 0, 0.3645]]}}, "values": {"formation_energy_eV_per_atom": -0.745, "energy_above_hull_meV_per_atom": 104, "cohesive_energy_eV_per_atom": 4.16, "band_gap_eV": 0.0, "states_at_fermi_level_per_eV_per_atom": 0.44, "unenhanced_sommerfeld_coefficient_mJ_per_K2_per_mol_of_atoms": 1.05, "density_g_per_cm3": 6.52, "volume_Å3_per_atom": 20.04, "magnetic_order": "antiferromagnetic", "kind_of_order_is_decided_in_this_method": true, "net_moment_μB_per_formula_unit": 0.0, "dimensions_of_bonding": 3, "is_polar": false, "nearest_neighbours_Å": {"Mn–As": 2.47, "Ru–As": 2.47, "Sr–As": 3.3}, "neighbours": {"Sr": "8 As at 3.30 Å [SrAs₈ cube]", "Mn": "4 As at 2.47 Å and 4 Ru at 2.84 Å [MnAs₄ tetrahedron]", "Ru": "4 As at 2.47 Å and 4 Mn at 2.84 Å [RuAs₄ tetrahedron]", "As": "2 Mn at 2.47 Å, 2 Ru at 2.47 Å and 4 Sr at 3.30 Å"}, "shortest_distances_of_other_pairs_Å": {"Sr–Mn": 3.7, "Sr–Ru": 3.7}, "lowest_mixture_of_other_formulas": [{"formula": "SrMn2As2", "space_group": "P-3m1", "share_of_atoms": 0.5, "formation_energy_eV_per_atom": -0.929, "structure_is_from": "the Materials Project"}, {"formula": "SrRu2As2", "space_group": "I4/mmm", "share_of_atoms": 0.5, "formation_energy_eV_per_atom": -0.769, "structure_is_from": "the Materials Project"}], "energy_above_that_mixture_meV_per_atom": 104}, "notes_on_the_results": {"notes": ["Through its 8 As, Sr shares faces with 4 Sr, edges with 4 Sr, 4 Mn and 4 Ru, and corners with 8 Mn and 8 Ru. Through its 4 As, Mn shares edges with 4 Sr and 4 Ru, and corners with 8 Sr and 4 Mn (Mn–As–Mn 109°). Through its 4 As, Ru shares edges with 4 Sr and 4 Mn, and corners with 8 Sr and 4 Ru (Ru–As–Ru 109°).", "The formation energy is relative to fcc Sr (ferromagnetic in r²SCAN, unlike the real metal; the moments lower that metal by about 8 meV per Sr atom), antiferromagnetic δ-Mn (lower in r²SCAN than its usual form), hcp Ru and black As (not its usual form).", "In its magnetic order, a distortion strains the crystal by up to 0.4% and shifts atoms by up to 0.02 Å, which is averaged out in the structure that is given."]}, "run_times": {"relaxation_and_ground_state": ["The learned potential PET-OMat, first guess at the structure, which DFT may not use (5 atoms): 6 s on 4 vCPUs (Intel Xeon).", "r²SCAN single point, 2 runs (5 atoms, spin-polarised): 17 s (100 k-points) and 39 s (512 k-points, light settings) on 4 vCPUs (AMD EPYC).", "r²SCAN relaxation (5 atoms, 400 k-points, spin-polarised, 5 steps): 29 s on 4 vCPUs (AMD EPYC).", "r²SCAN relaxation (10 atoms, 225 k-points, spin-polarised, 6 steps): 37 s on 16 vCPUs (Intel Xeon).", "r²SCAN single point, 5 runs (spin-polarised): from 16 s (5 atoms, 576 k-points, light settings) to 39 s (5 atoms, 1,176 k-points) on 4 vCPUs (AMD EPYC), summing to 2.1 min.", "r²SCAN single point, 6 runs (spin-polarised): from 13 s (10 atoms, 256 k-points, light settings) to 41 s (20 atoms, 144 k-points, light settings) on 16 vCPUs (AMD EPYC), summing to 2.5 min.", "r²SCAN single point with band energies (10 atoms, 588 k-points, bands at 328 k-points, spin-polarised): 78 s on 16 vCPUs (AMD EPYC).", "Together these used 85 vCPU-minutes."]}}